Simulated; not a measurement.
{"formula": "CdOH", "space_group": "C2/m", "property": "electric field gradients and quadrupole couplings", "method": {"name": "r²SCAN+rVV10", "program": "dft", "known_error": "In our tests on 74 crystals, 83 quadrupole couplings of various elements lay typically 10% from the measured ones, and within 25% four times in five, though small ones can be far off."}, "notes": ["The gradients are for atoms at rest. Vzz is the tensor's principal value of largest size. A coupling is the size of eQVzz/h, for the isotope's tabulated quadrupole moment Q (Stone, IAEA, INDC(NDS)-0833, 2021).", "Our tests had no ²H. Where water or a CH₃, NH₃ or NH₄ group turns, a measured coupling is an average, and can be far smaller.", "The remaining notes are on the crystal's structure and ground state.", "The gap of an oxide of Zn, Cd, In or tetravalent Sn in r²SCAN+rVV10 is often half the real one."], "structure": {"cell": {"a": 11.684, "b": 3.547, "c": 4.276, "beta": 115.49}, "sites": [["Cd", "4i", 0.1027, 0, 0.2986], ["O", "4i", 0.3071, 0, 0.3416], ["H", "4i", 0.3209, 0, 0.1347]], "relaxed_in": "r²SCAN+rVV10", "starting_structure": "a calculated one from the Alexandria database"}, "values": {"sites": {"Cd": {"Vzz_1e21_V_per_m2": -16.7, "asymmetry": 0.55}, "O": {"Vzz_1e21_V_per_m2": 11.2, "asymmetry": 0.03, "Vzz_axis": "towards a neighbouring H", "isotope": "17O", "quadrupole_coupling_size_MHz": 6.92, "highest_NQR_line_MHz": 2.07}, "H": {"Vzz_1e21_V_per_m2": 4.41, "asymmetry": 0.0, "isotope": "2H", "quadrupole_coupling_size_MHz": 0.305, "highest_NQR_line_MHz": 0.229}}}, "ground_state": {"method": "r²SCAN+rVV10", "program": "dft", "energy_above_hull_meV_per_atom": 72, "magnetic_order": "none"}, "notes_on_the_results": {"notes": ["By Löwdin's projections, O's p orbital along the axis of Vzz holds 1.53 electrons, and the two across it 1.87 each on average. These counts move charge from anions to cations, so they compare only between sites with like neighbours, and to about 0.03 electron. In our tests such counts followed large changes of a gradient, but not always those of about 10%."]}, "run_times": {"this_property": ["r²SCAN+rVV10 single point with electric field gradients (6 atoms, 540 k-points): 11 s on 4 vCPUs (Intel Xeon).", "r²SCAN+rVV10 single point (6 atoms, 540 k-points): 13 s on 4 vCPUs (Intel Xeon).", "Together these used 96 vCPU-seconds."]}}